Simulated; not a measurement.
{"formula": "TaV4Ga3", "space_group": "Immm", "property": "Bader charges", "method": {"name": "r²SCAN, with Bader's analysis of the density", "program": "our DFT code", "known_error": "In our tests on over 100 crystals, our DFT code's and VASP's mean charges of an element differed by 0.01 e in the median, and by about 0.3 e at most, in perchlorates, where our DFT code's match a calculation with all the electrons."}, "notes": ["Sites are numbered by element in the order of the structure's list, and are given only where an element's atoms differ by 0.05 e or more.", "A Bader charge is not an oxidation state: in a salt it's usually smaller, and in an alloy it also counts how the atoms share the space.", "Our own script averages the atoms' charges, and gives any maximum of the density on a bond between two like atoms of a non-metal or metalloid to those atoms.", "Electrons between the atoms, as in an electride, count as an atom's unless the density has a maximum there.", "The values leave out spin–orbit coupling."], "caution": "The crystal's structure or ground state is in some doubt; see the notes after the results.", "structure": {"cell": {"a": 3.458, "b": 4.114, "c": 16.133}, "sites": [["Ta", "2a", 0, 0, 0], ["V", "4i", 0, 0, 0.2421], ["V", "4j", 0.5, 0, 0.127], ["Ga", "2c", 0.5, 0.5, 0], ["Ga", "4j", 0.5, 0, 0.3659]], "relaxed_in": "r²SCAN", "starting_structure": "a calculated one from the Alexandria database"}, "values": {"mean_charges_e": {"Ta": 0.4, "V": 0.43, "Ga": -0.7}, "charges_of_unlike_sites_e": {"Ga1": -0.62, "Ga2": -0.75}, "mean_basin_volumes_Å3": {"Ta": 16.5, "V": 12.3, "Ga": 16.4}}, "ground_state": {"method": "r²SCAN", "program": "our DFT code", "energy_above_hull_meV_per_atom": 89, "magnetic_order": "antiferromagnetic"}, "notes_on_the_results": {"notes": ["The remaining notes are on the crystal's structure and ground state.", "Only some starts reach its moments, and DFT often gives such a metal moments that the real one lacks, so this one's may not be real."]}, "run_times": {"this_property": ["Our DFT code, r²SCAN single point with Bader charges (16 atoms, 480 k-points, spin-polarised): 2.9 min on 16 vCPUs (AMD EPYC)."]}}